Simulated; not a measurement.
{"formula": "SrMg11Cu", "space_group": "C2/m", "property": "optical response and colour of a metal", "method": {"name": "r²SCAN", "program": "dft", "known_error": "In our tests on 21 metals, its reflectance near 633 nm missed the measured one by 4 percentage points in the median, but by 19 to 28 in copper, TiN and AuAl₂, and in an earlier test by 38 in VN."}, "notes": ["The spectrum is that of independent particles, without local fields or spin–orbit coupling. The free electrons' damping isn't calculated, but taken as 0.1 eV. The transitions between bands are smeared by 0.1 eV, and their lifetimes, which would smooth peaks and dips, are left out.", "A reflectance is a flat surface's at normal incidence, and the colour is that of its mirror reflection in daylight. They and ε are means over polarisations. The film is free-standing and has that mean ε, and the sunlight is AM1.5G. The sphere is far smaller than the wavelength, and a value for a range is a mean over photon energy.", "The lowest plasmon is taken as the first energy at which ε₁ rises through zero with an ε₂ under 2, or under 5 if that zero is sharp. The strongest peak of energy loss can lie far higher. Over 8 eV ε₁ often grazes zero, so the plasmon can be many eV wide, and another zero could have counted. Its energy hasn't been tested against measurement."], "structure": {"cell": {"a": 5.731, "b": 14.566, "c": 7.746, "beta": 109.87}, "sites": [["Sr", "2a", 0, 0, 0], ["Mg", "2c", 0, 0, 0.5], ["Mg", "4e", 0.25, 0.25, 0], ["Mg", "8j", 0.0976, 0.3946, 0.2281], ["Mg", "8j", 0.1798, 0.1732, 0.3604], ["Cu", "2d", 0, 0.5, 0.5]], "relaxed_in": "r²SCAN", "starting_structure": "a calculated one from the Alexandria database"}, "values": {"unscreened_plasma_energy_of_free_electrons_eV": 4.82, "least_unscreened_plasma_energy_over_polarisations_eV": 4.53, "polarisation_of_plasmon_and_onset": "in the direction in which the crystal conducts best", "lowest_plasmon_eV": 10.58, "interband_onset_eV": null, "reflectance_percent": {"450 nm": 82, "550 nm": 82, "633 nm": 81, "650 nm": 81}, "permittivity_at_633_nm": {"ε1": -24, "ε2": 15}, "interband_ε2": {"0.5 eV": 151, "0.75 eV": 69, "1 eV": 44, "1.25 eV": 38, "1.5 eV": 28, "2 eV": 14, "3 eV": 4.5, "5 eV": 1.2}, "plasmonic_quality_−ε1/ε2_at_633_nm": 1.6, "colour_CIELAB": {"L*": 93, "a*": -1, "b*": 0, "C*": 1}, "sunlight_absorbed_by_an_opaque_piece_percent": 18, "daylight_through_a_10_nm_film_percent": 25, "width_of_hyperbolic_range_eV": 0.0, "absorption_of_a_small_sphere_in_water_um2_per_um3": {"400 to 700 nm": 10, "700 to 1350 nm": 2.4}, "mean_interband_ε2_from_800_to_2500_nm": 58}, "ground_state": {"method": "r²SCAN", "program": "dft", "energy_above_hull_meV_per_atom": 30, "magnetic_order": "none"}, "notes_on_the_results": {"notes": ["The free electrons' plasma energy is 4.82 eV (5.3 at 17° from a, 4.6 along b and 4.5 at 37° from c). The plasmon is given for light polarised in the direction in which the crystal conducts best. With the transitions between bands, the lowest plasmon lies at 10.58 eV, where that polarisation's ε₁ rises through zero and ε₂, with the free electrons' part, is 0.17.", "For light polarised in the direction in which the crystal conducts best, the ε₂ of the transitions between bands is already over 1 at 0.3 eV, the lowest energy that is looked at, so no onset is given. A clear window, in which it stays under 1 just above the plasmon, is looked for only where the plasmon lies under 5 eV.", "The absorption of a small sphere of it in water has no strong, clear peak between 0.5 and 5 eV, but rises to 454 μm² per μm³ by 5 eV. The sphere's plasmon needs ε₁ near −3.5 and a small ε₂."]}, "run_times": {"this_property": ["r²SCAN single point with independent-particle optics (13 atoms, 240 k-points, 162 bands, k·p interpolation between the k-points): 77 s on 16 vCPUs (AMD EPYC)."]}}